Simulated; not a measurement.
{"formula": "La3Au9In2", "space_group": "Immm", "property": "relaxed structure and formation energy", "method": {"name": "r²SCAN", "program": "our DFT code", "known_error": "On alloys and other crystals with few anions or none in our tests, it missed measured formation enthalpies by 0.05 eV per atom and volumes by 1.5% on average. Its competing phases and elements may have used any of our builds. Put on one zero, their energies agreed within 0.13 meV per atom in nine of ten, but about one magnetic run in fifty ended in another state."}, "notes": ["A learned potential took the relaxation's first steps, and DFT finished it. No distortion of lower symmetry was looked for, except any that an order of spins or orbitals brings, so the crystal may be unstable against one.", "The values with spin–orbit coupling rest on a further run, with no atom moved. All the others leave it out. In our tests on six compounds, our DFT code and VASP differed by 0.01 eV per atom on average in the coupling's effect on the formation energy.", "The hull is built from a list of measured and predicted phases of these elements, in the same method. Most of those were relaxed by a learned potential and then loosely by DFT, which in a few left the potential's cell as it was.", "In our tests the cohesive energies of 22 transition metals missed by 0.4 eV per atom on average, and a compound carries its elements' errors in proportion.", "The states at the Fermi level are averaged over about 0.1 eV.", "A label such as La1 counts that element's sites, in the structure's order.", "The formation energy is relative to double hcp La, fcc Au and tetragonal In.", "Our list of phases has no other structure of this formula, so none was compared."], "values": {"formation_energy_eV_per_atom": -0.688, "energy_above_hull_meV_per_atom": 42, "cohesive_energy_eV_per_atom": 4.07, "band_gap_eV": 0.0, "states_at_fermi_level_per_eV_per_atom": 0.44, "unenhanced_sommerfeld_coefficient_mJ_per_K2_per_mol_of_atoms": 1.03, "density_g_per_cm3": 12.76, "volume_Å3_per_atom": 22.48, "magnetic_order": "none", "formation_energy_with_spin_orbit_eV_per_atom": -0.702, "band_gap_with_spin_orbit_eV": 0.0, "states_at_fermi_level_with_spin_orbit_per_eV_per_atom": 0.44, "dimensions_of_bonding": 3, "is_polar": false, "nearest_neighbours_Å": {"Au–Au": 2.71, "Au–In": 2.78, "La–Au": 3.24}, "neighbours": {"La1": "12 Au (4 at 3.43 and 8 at 3.47 Å), 4 In at 3.86 Å and 2 La at 3.99 Å", "La2": "14 Au at 3.24 to 3.81 Å, 2 In at 3.48 Å and 1 La at 3.99 Å", "Au1": "4 Au at 2.80 Å and 4 In at 2.91 Å", "Au2": "4 Au (2 at 2.77, 1 at 2.80 and 1 at 2.92 Å), 2 In at 3.06 Å and 4 La (2 at 3.24, 1 at 3.43 and 1 at 3.47 Å)", "Au3": "4 Au (1 at 2.71, 2 at 2.77 and 1 at 2.92 Å), 1 In at 2.78 Å and 5 La (2 at 3.25, 2 at 3.47 and 1 at 3.55 Å)", "In": "8 Au (2 at 2.78, 2 at 2.91 and 4 at 3.06 Å), 4 La (2 at 3.48 and 2 at 3.86 Å) and 1 In at 3.48 Å"}, "lowest_mixture_of_other_formulas": [{"formula": "La4Au10In3", "space_group": "Cmce", "share_of_atoms": 0.652, "formation_energy_eV_per_atom": -0.781, "structure_is_by_analogy": true}, {"formula": "LaAu5In", "space_group": "P4/nmm", "share_of_atoms": 0.194, "formation_energy_eV_per_atom": -0.573, "structure_is_by_analogy": true}, {"formula": "La14Au51", "space_group": "P-6", "share_of_atoms": 0.153, "formation_energy_eV_per_atom": -0.712, "structure_is_from": "the Materials Project"}], "energy_above_that_mixture_meV_per_atom": 42}, "structure": {"cell": {"a": 4.675, "b": 9.614, "c": 14.008}, "sites": [["La", "2a", 0, 0, 0], ["La", "4i", 0, 0, 0.2848], ["Au", "2d", 0.5, 0, 0.5], ["Au", "8l", 0, 0.2929, 0.1404], ["Au", "8l", 0, 0.3592, 0.3441], ["In", "4h", 0, 0.1811, 0.5]], "relaxed_in": "r²SCAN", "before_relaxation": {"source": "a calculated one from the Alexandria database", "space_group": "Immm", "cell": {"a": 4.707, "b": 9.722, "c": 14.058}, "sites": [["La", "2a", 0, 0, 0], ["La", "4i", 0, 0, 0.2845], ["Au", "2d", 0.5, 0, 0.5], ["Au", "8l", 0, 0.293, 0.141], ["Au", "8l", 0, 0.3602, 0.3449], ["In", "4h", 0, 0.1795, 0.5]]}}, "notes_on_the_results": {"notes": ["The relaxed crystal is itself among the listed phases, one from Alexandria.", "No lower state came from starting with parallel or opposed spins."]}, "run_times": {"relaxation_and_ground_state": ["The learned potential PET-MAD, first guess at the structure, which DFT may not use (14 atoms): 12 s on 4 vCPUs (AMD EPYC).", "Our DFT code, r²SCAN single point, 3 runs (14 atoms): from 17 s (144 k-points, light settings) to 20 s (45 k-points, spin-polarised) on 4 vCPUs, summing to 55 s.", "Our DFT code, r²SCAN single point, 9 runs: from 11 s (14 atoms, 135 k-points, spin-polarised, light settings) to 52 s (28 atoms, 72 k-points, spin-polarised, light settings) on 16 vCPUs, summing to 3.3 min.", "Our DFT code, r²SCAN relaxation (14 atoms, 135 k-points, 5 steps): 15 s on 16 vCPUs (AMD EPYC).", "Our DFT code, r²SCAN single point with band energies (14 atoms, 135 k-points, bands at 148 k-points): 18 s on 16 vCPUs (AMD EPYC).", "Our DFT code, r²SCAN single point with density of states (14 atoms, 81 k-points, 648-point k-mesh for the density of states): 17 s on 16 vCPUs (AMD EPYC).", "Our DFT code, r²SCAN+SOC single point with density of states (14 atoms, 81 k-points, 648-point k-mesh for the density of states): 59 s on 16 vCPUs (AMD EPYC).", "Together these used 86 vCPU-minutes."]}}